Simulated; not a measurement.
{"formula": "YSi0.5Co0.5", "space_group": "Cmcm", "property": "random alloy", "of": {"alloy": "YSi1-xCox", "x": 0.5}, "method": {"name": "r²SCAN on a special quasirandom cell of 64 atoms, at 0 K and without the entropy of mixing", "program": "The DFT code, and icet 4.0 for the arrangement", "known_error": "We have no test on such alloys, and in our tests on eight alloys of two metals, the mixing energy missed the measured or fitted one by 17 meV per atom on average, and by 48 in Cu–Au."}, "notes": ["Those differ slightly, which adds to the error of any difference between the runs, and can by itself fail a check.", "The cell's spins were started in the antiferromagnetic order that was found for YCo. No other start was tried, so a lower state may exist, and a real alloy's spins may be disordered. The mixing energy is taken from each end member's own lowest state, which for YSi has no moments.", "In our tests on metals, r²SCAN made strong magnets' moments 14% too large on average, and gave moments to many that have no magnetic order, which can also shift a mixing energy.", "The distances are means over each shared site's 2 nearest atoms.", "The formation energy is relative to hcp Y (ferromagnetic in r²SCAN, unlike the real metal; the moments lower it by about 40 meV per atom), ferromagnetic fcc Co (lower in r²SCAN than its usual form) and diamond Si.", "r²SCAN puts the magnetic metals Cr, Fe and Co too low in energy beside many of their compounds, so one that has been made can seem unstable, most of all where that element is among its competing phases. In our tests, the formation energies of CoSb, Co₂P, Zr₂Co, HfCo₂, FeGe, FeSi and Cr₃Si lay about 0.1 to 0.2 eV per atom above measured ones, but those of Pt's alloys with Cr or Fe (CrPt₃, FePt, FePt₃ and Fe₃Pt) lay about as far below."], "values": {"mixing_energy_meV_per_atom": 26.8, "interaction_parameter_eV_per_shared_site": 0.215, "formation_energy_eV_per_atom": -0.473, "net_spin_moment_μB_per_atom": null, "mean_sizes_of_spin_moments_in_atomic_spheres_μB": {"Y": 0.06, "Co": 1.42}, "density_g_per_cm3": 5.1, "volume_Å3_per_atom": 21.57, "volume_above_vegards_law_percent": 1.2, "mean_nearest_neighbour_distances_Å": {"Si–Si": 2.43, "Si–Co": 2.4, "Co–Co": 2.24}}, "structure": {"cell": {"a": 4.153, "b": 10.5, "c": 3.957}, "sites": [["Y", "4c", 0, 0.1411, 0.25], [{"Si": 0.5, "Co": 0.5}, "4c", 0, 0.4382, 0.25]], "relaxed_in": "r²SCAN", "starting_structure": "one between the relaxed YSi and YCo, both begun in the structure of YSi, which is a calculated one from the Materials Project"}, "ground_state": {"method": "r²SCAN", "program": "dft", "energy_above_hull_meV_per_atom": 96}, "notes_on_the_results": {"notes": ["Among measured and predicted phases the hull is of Y5Si3 (P6_3/mcm), Y3Co8 (Im-3m) and YCoSi (P4/nmm), and lies 69 meV per atom below the end members in this structure, from which the mixing energy is taken.", "The mixing energy takes the end members on the cell's own k-points, and would be 26.8 meV per atom with them on their usual meshes. In our tests on small cells of metals, the k-points left errors of up to 4 meV per atom in the mixing energy.", "The cell's net moment of 0.01 μB per atom doesn't count as a value, since it depends on how this one arrangement shares the atoms between the two directions of spin.", "The structure is the supercell's average, in YSi's symmetry, and the atoms lie up to 0.18 Å from its sites. A learned potential took the relaxation's first steps, and DFT finished it.", "Another structure of this formula, one from OQMD in space group Amm2, lies 23 meV per atom below the crystal. That structure has a formation energy of −0.496 eV per atom and 21.7 Å³ per atom, and is listed with 4 atoms in its primitive cell. On its own mesh of k-points, that structure's gap is zero in r²SCAN."]}, "run_times": {"this_property": ["r²SCAN single point, 24 runs: from 2 s (4 atoms, 120 k-points, spin-polarised) to 20 s (8 atoms, 210 k-points, spin-polarised, light settings) on 4 vCPUs, summing to 4.1 min.", "r²SCAN single point, 11 runs: from 5 s (8 atoms, 256 k-points, spin-polarised, light settings) to 24 s (8 atoms, 640 k-points, spin-polarised) on 16 vCPUs, summing to 1.9 min.", "r²SCAN single point (64 atoms, 80 k-points, spin-polarised): 5.5 min on 32 vCPUs (AMD EPYC).", "r²SCAN relaxation, 3 runs (4 atoms): from 7 s (448 k-points, 5 steps) to 19 s (160 k-points, spin-polarised, 7 steps) on 4 vCPUs, summing to 35 s.", "r²SCAN relaxation, 5 runs: from 12 s (4 atoms, 2,496 k-points, 5 steps) to 10 min (64 atoms, 36 k-points, spin-polarised, 5 steps) on 16 vCPUs, summing to 11 min.", "r²SCAN single point with band energies (4 atoms, 480 k-points, bands at 401 k-points): 8 s on 4 vCPUs (AMD EPYC 9R45).", "r²SCAN single point with band energies, 3 runs (8 atoms, 560 k-points, spin-polarised): from 13 s (bands at 34 k-points) to 23 s (bands at 381 k-points) on 16 vCPUs (AMD EPYC), summing to 52 s.", "The learned potential PET-OMat, first guess at the structure, which DFT may not use (4 atoms): 7 s on 4 vCPUs (Intel Xeon).", "r²SCAN single point (4 atoms, 400 k-points, spin-polarised, light settings): 39 s on 4 vCPUs (AMD EPYC).", "The learned potential PET-OMat, relaxations of the shaken end members, with the choice of their supercell (64 atoms): 15 s on 4 vCPUs (Intel Xeon).", "icet and the learned potential PET-OMat, search for a special quasirandom structure, and its relaxation to start DFT from (64 atoms): 22 s on 4 vCPUs (Intel Xeon).", "Together these used 7.1 vCPU-hours.", "Its runs, timed or not, include those on its pure end members."]}}